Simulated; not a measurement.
{"formula": "Tl3GaTh2Te6", "space_group": "C2/m", "property": "Bader charges", "method": {"name": "r²SCAN+rVV10, with Bader's analysis of the density", "program": "our DFT code", "known_error": "In our tests on over 100 crystals, our DFT code's and VASP's mean charges of an element differed by 0.01 e in the median, and by about 0.3 e at most, in perchlorates, where our DFT code's match a calculation with all the electrons."}, "notes": ["Sites are numbered by element in the order of the structure's list, and are given only where an element's atoms differ by 0.05 e or more.", "A Bader charge is not an oxidation state: in a salt it's usually smaller, and in an alloy it also counts how the atoms share the space.", "Our own script averages the atoms' charges, and gives any maximum of the density on a bond between two like atoms of a non-metal or metalloid to those atoms.", "The values leave out spin–orbit coupling."], "caution": "The crystal's structure or ground state is in some doubt; see the notes after the results.", "values": {"mean_charges_e": {"Tl": 0.48, "Ga": 0.43, "Th": 1.99, "Te": -0.97}, "charges_of_unlike_sites_e": {"Tl1": 0.44, "Tl2": 0.5, "Te1": -0.98, "Te2": -1.07, "Te3": -0.86}, "mean_basin_volumes_Å3": {"Tl": 32.7, "Ga": 23.2, "Th": 24.6, "Te": 43.2}}, "structure": {"cell": {"a": 20.602, "b": 4.542, "c": 9.586, "beta": 106.72}, "sites": [["Tl", "2a", 0, 0, 0], ["Tl", "4i", 0.3418, 0, 0.6667], ["Ga", "2c", 0, 0, 0.5], ["Th", "4i", 0.338, 0, 0.1742], ["Te", "4i", 0.1641, 0, 0.6034], ["Te", "4i", 0.1739, 0, 0.0654], ["Te", "4i", 0.4888, 0, 0.2608]], "relaxed_in": "r²SCAN+rVV10", "starting_structure": "a calculated one from the Alexandria database"}, "ground_state": {"method": "r²SCAN+rVV10", "program": "our DFT code", "energy_above_hull_meV_per_atom": 73, "magnetic_order": "none"}, "notes_on_the_results": {"notes": ["The remaining notes are on the crystal's structure and ground state.", "In r²SCAN+rVV10, a gap as narrow as this crystal's is often half the real one, or less."]}, "run_times": {"this_property": ["Our DFT code, r²SCAN+rVV10 single point with Bader charges (12 atoms, 96 k-points): 11 s on 16 vCPUs (AMD EPYC)."]}}